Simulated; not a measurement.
{"formula": "CsTb5S8", "space_group": "C2/m", "property": "relaxed structure and formation energy", "method": {"name": "r²SCAN+rVV10", "program": "our DFT code", "known_error": "On compounds with a large volume per atom in our tests, it missed measured formation enthalpies by 0.06 eV per atom and volumes by 1.7% on average. Its competing phases and elements may have used any of our builds. Put on one zero, their energies agreed within 0.13 meV per atom in nine of ten, but about one magnetic run in fifty ended in another state."}, "notes": ["A learned potential took the relaxation's first steps, and DFT finished it. No distortion of lower symmetry was looked for, except any that an order of spins or orbitals brings, so the crystal may be unstable against one.", "The hull is built from a list of measured and predicted phases of these elements, in the same method. Most of those were relaxed by a learned potential and then loosely by DFT, which in a few left the potential's cell as it was.", "A label such as Tb1 counts that element's sites, in the structure's order.", "Our list of phases has no other structure of this formula, so none was compared.", "Tb is calculated as trivalent, with its 4f electrons held in the core, so their moment and levels are left out. Its PAW file is pslibrary's, regenerated with an added f projector that was set by agreement with VASP.", "Holding 4f in the core leaves false steps in formation energy from one lanthanide to the next. The energy above the hull mostly cancels these steps. A frozen 4f shell overstates the lanthanides' contraction. In our r²SCAN tests against measured cells, insulators' volumes were typically 2% too large with Pr or Nd and 1 to 2% too small with Dy to Tm, against 0.5% too large with Y, La or Lu.", "The gap in r²SCAN+rVV10 is usually too narrow, but the 4f levels that are left out, above all Pr's and Tb's, can really lie inside a wide gap, and make the real one narrower still."], "values": {"formation_energy_eV_per_atom": -2.34, "energy_above_hull_meV_per_atom": 30, "band_gap_eV": 2.44, "gap_is_direct": false, "least_direct_gap_eV": 2.57, "density_g_per_cm3": 5.17, "volume_Å3_per_atom": 27.17, "magnetic_order_without_4f_moments": "none", "dimensions_of_bonding": 3, "is_polar": false, "nearest_neighbours_Å": {"Tb–S": 2.66, "Cs–S": 3.64}, "neighbours": {"Cs": "10 S (4 at 3.64, 4 at 4.02 and 2 at 4.08 Å) and 2 Cs at 4.00 Å", "Tb1 and Tb3": "6 S at 2.67 to 2.88 Å [TbS₆ octahedron, angles 80 to 97°]", "Tb2": "6 S at 2.66 to 2.90 Å [TbS₆ octahedron, angles 80 to 107°]", "S1": "4 Tb (2 at 2.73, 1 at 2.76 and 1 at 2.77 Å) and 1 Cs at 4.08 Å", "S2": "5 Tb (1 at 2.72, 2 at 2.88 and 2 at 2.90 Å)", "S3 and S4": "3 Tb at 2.66 to 2.75 Å and 2 Cs at 3.64 to 4.02 Å"}, "shortest_distances_of_other_pairs_Å": {"Tb–Tb": 3.69}, "lowest_mixture_of_other_formulas": [{"formula": "Tb2S3", "space_group": "Pnma", "share_of_atoms": 0.714, "formation_energy_eV_per_atom": -2.447, "structure_is_from": "the Materials Project"}, {"formula": "CsTbS2", "space_group": "P6_3/mmc", "share_of_atoms": 0.286, "formation_energy_eV_per_atom": -2.178, "structure_is_from": "the Materials Project"}], "energy_above_that_mixture_meV_per_atom": 30}, "structure": {"cell": {"a": 20.396, "b": 3.997, "c": 9.594, "beta": 103.48}, "sites": [["Cs", "2a", 0, 0, 0], ["Tb", "2d", 0, 0.5, 0.5], ["Tb", "4i", 0.1564, 0, 0.4452], ["Tb", "4i", 0.2008, 0, 0.8408], ["S", "4i", 0.0781, 0, 0.6453], ["S", "4i", 0.2736, 0, 0.3563], ["S", "4i", 0.3292, 0, 0.0008], ["S", "4i", 0.418, 0, 0.6907]], "relaxed_in": "r²SCAN+rVV10", "before_relaxation": {"source": "a calculated one from the Alexandria database", "space_group": "C2/m", "cell": {"a": 20.583, "b": 4.03, "c": 9.838, "beta": 104.47}, "sites": [["Cs", "2a", 0, 0, 0], ["Tb", "2d", 0, 0.5, 0.5], ["Tb", "4i", 0.1564, 0, 0.4477], ["Tb", "4i", 0.2029, 0, 0.8384], ["S", "4i", 0.0794, 0, 0.6414], ["S", "4i", 0.272, 0, 0.3564], ["S", "4i", 0.3287, 0, 0.0104], ["S", "4i", 0.4185, 0, 0.6865]]}}, "notes_on_the_results": {"notes": ["Through its 6 S, Tb1 shares edges with 6 Tb, and corners with 4 Tb (Tb–S–Tb 133°). Through its 6 S, Tb2 shares a face with 1 Tb, edges with 6 Tb, and corners with 4 Tb (Tb–S–Tb 121 to 141°). Through its 6 S, Tb3 shares a face with 1 Tb, edges with 4 Tb, and corners with 6 Tb (Tb–S–Tb 121 to 141°). That count leaves out Cs.", "The formation energy is relative to bcc Cs, hcp Tb (taken without spin, though weak 5d moments would lower that metal by about 20 meV per atom in r²SCAN with 4f frozen) and orthorhombic S₈.", "The relaxed crystal is itself among the listed phases, one from Alexandria.", "No moments survive from a start with parallel spins.", "The band gap is indirect, from Γ to the zone-boundary point k = (1, 0, 0). The least direct gap lies at a point near k = (0.73, 0, 0.1). Here k is in the reciprocal axes of the conventional cell."]}, "run_times": {"relaxation_and_ground_state": ["The learned potential PET-OMat, first guess at the structure, which DFT may not use (14 atoms): 9 s on 4 vCPUs (Intel Xeon).", "Our DFT code, r²SCAN+rVV10 single point (14 atoms, 24 k-points, spin-polarised): 13 s on 4 vCPUs (AMD EPYC).", "Our DFT code, r²SCAN+rVV10 single point (14 atoms, 120 k-points): 9 s on 16 vCPUs (AMD EPYC).", "Our DFT code, r²SCAN+rVV10 relaxation (14 atoms, 24 k-points, 5 steps): 10 s on 4 vCPUs (Intel Xeon 6975P-C).", "Our DFT code, r²SCAN+rVV10 single point with band energies (14 atoms, 24 k-points, bands at 76 k-points): 14 s on 16 vCPUs (AMD EPYC).", "Our DFT code, r²SCAN+rVV10 single point with band energies, 2 runs (14 atoms, 24 k-points): 12 s (bands at 28 k-points) and 34 s (bands at 10 k-points) on 4 vCPUs (AMD EPYC).", "Together these used 11 vCPU-minutes."]}}